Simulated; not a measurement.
{"step": "a step that breaks Hf47–O147, Hf48–O118 and N262–H265 and forms Hf48–O147 and O196–H265, which the search gave in place of Si–O + NH₃ → Si–NH₂ + H–O", "site": "one of the stack's own Si–O bonds", "place": "0.6 Å into the amorphous SiO₂ from interface 1, orthorhombic Hf₀.₅Zr₀.₅O₂(100) under amorphous SiO₂", "stack": "orthorhombic Hf₀.₅Zr₀.₅O₂(100) on amorphous SiO₂", "model": "The clean cell has 261 atoms and is 11.3 × 11.3 Å in the plane. It repeats 13 Å of orthorhombic Hf₀.₅Zr₀.₅O₂ and 13 Å of amorphous SiO₂, with no vacuum. The periodic stack has 13 Å of orthorhombic Hf₀.₅Zr₀.₅O₂(100), at its own lattice, and 13 Å of amorphous SiO₂, with two abrupt interfaces and no hydrogen. The crystal's longest axis is normal to the interfaces, so it is polarised along them, and not across them. The glass was melted and quenched between the crystal's faces, with springs to keep the crystal whole, on the learned potential NEP89, and then annealed on the learned potential PET-MAD, while a restraint kept the layers from polarising along the normal. This one was chosen from 8 that r²SCAN relaxed, by their energies, gaps, built-in fields and odd coordinations. It was made with Hf, of which Zr then replaced half, in an ordered pattern. r²SCAN aged it by keeping whichever of 252 local disturbances lowered it, and relaxed its atoms and its period. It is one model of many possible local structures.", "method": "Plane-wave PAW DFT in our DFT code, with waves that fade out about a cutoff of 510 eV and end at 561, the one k-point (¼, ¼, ¼) and 0.01 eV of Gaussian smearing. A model of springs sketched routes for this step, with its possible partners and the sides from which they meet. PET-MAD and another learned potential followed those, and proposed 3 routes. The meta-GGA r²SCAN took a single point at each one's top, and relaxed the ends of each, with all atoms free in a fixed lattice. It ran a climbing-image nudged elastic band of five inner images on 1 of them. The screened hybrid HSE06 then relaxed that route's ends and band again. The values in the double range-separated hybrid HISS are single points on HSE06's structures. The values in r²SCAN+rVV10 and the GGA RPBE are single points on r²SCAN's structures. The periodic images of each stage's fitted dipole are removed by this study's own model of layered dielectrics. Every functional's start, top and end were solved with a search for lower electronic states. This is one step at one site of one model, and another mechanism can be lower. The energies have no vibrations, tunnelling or temperature.", "known_errors": "Against 10 measured activation energies of H₂'s reaction with dangling bonds and of the H's loss, with zero-point terms, HSE06 was 0.35 eV off on average (16% of their size). That missed our marks, but beat predicting no change between like cases. The others' mean misses were: HISS 0.36 eV (17%), r²SCAN 0.39 eV (18%). At the Si and Ge of a channel, its barriers counted from H₂ in the gas were on average 0.33 eV too low (21%), and its energies to free an H atom 0.48 eV too high (18%). Some of the measured barriers count from H₂ dissolved in the oxide, which could move that first error by 0.1 eV (6%) either way. Those are all in Si, SiGe, SiC or SiO₂, and no other material's, passivant's or step's energy was checked. In 162 cases drawn at random, a wider search from another seed found a top over 0.1 eV lower in r²SCAN for 11, by up to 1.05 eV (65% of its barrier). In 124 cases, VASP's r²SCAN barrier on the same structures differed by 0.01 eV on average (0.9%).", "notes": ["The path was begun for the named step, so a more direct one between these ends can be much lower.", "In HSE06 and r²SCAN the step between the relaxed ends differs from its name, as Si159–O196 is bonded at both ends and Si159–N262 is parted at both ends.", "In HSE06 and r²SCAN no part of the molecule ends on the bond's own Si159."], "conventions": "The reaction energy is the end's less the start's. Each is this route's own local minimum, with the reactants or the products side by side, and their lowest form can lie well under it. Atoms keep their numbers in the clean stack, but for added ones and the site's own H, which follow those, and z runs across the layers. Each near atom is given in one periodic image, so a bond may cross the cell's edge. An IAO charge is an atom's charge in our DFT code's intrinsic atomic orbitals.", "bonds_in_HSE06": {"broken": ["Hf47–O147", "Hf48–O118", "N262–H265"], "formed": ["Hf48–O147", "O196–H265"]}, "barrier_eV": {"HSE06": 2.72, "HISS": 2.77, "r²SCAN": 2.72, "r²SCAN+rVV10": 2.72, "RPBE": 2.79}, "reverse_barrier_eV": {"HSE06": 0.25, "HISS": 0.26, "r²SCAN": 0.24, "r²SCAN+rVV10": 0.24, "RPBE": 0.24}, "reaction_energy_eV": {"HSE06": 2.46, "HISS": 2.52, "r²SCAN": 2.49, "r²SCAN+rVV10": 2.49, "RPBE": 2.56}, "eV over the neutral site alone and NH₃ in the gas": {"start": {"HSE06": -1.39, "HISS": -1.47, "r²SCAN": -1.56, "r²SCAN+rVV10": -1.82, "RPBE": -0.93}, "top": {"HSE06": 1.33, "HISS": 1.3, "r²SCAN": 1.16, "r²SCAN+rVV10": 0.91, "RPBE": 1.87}, "end": {"HSE06": 1.07, "HISS": 1.04, "r²SCAN": 0.92, "r²SCAN+rVV10": 0.67, "RPBE": 1.63}}, "agreement_of_the_functionals": {"spread_of_the_barrier": "0.07 eV, or 3% of HSE06's barrier", "all_give_the_reaction_energy_one_sign": true}, "paths": {"HSE06": {"distance_along_it_angstrom": [0.0, 1.35, 2.36, 4.11, 5.39, 6.52, 7.77], "uncorrected_energy_eV": [0.0, 0.46, 0.48, 0.78, 1.4, 2.71, 2.46], "lengths_angstrom": {"Hf47–O147": [2.16, 2.81, 3.08, 3.12, 3.12, 3.13, 3.17], "Hf48–O118": [2.19, 2.75, 3.01, 3.0, 3.07, 3.12, 3.08], "Hf48–O147": [3.42, 2.52, 2.23, 2.19, 2.19, 2.17, 2.16], "Si159–N262": [3.97, 3.86, 3.66, 3.25, 3.04, 3.04, 3.26], "O196–H265": [3.98, 3.84, 3.61, 2.95, 2.09, 0.99, 1.02], "N262–H265": [1.02, 1.02, 1.02, 1.02, 1.02, 1.97, 3.24]}}, "r²SCAN": {"distance_along_it_angstrom": [0.0, 1.14, 2.48, 3.81, 5.28, 6.38, 7.61], "uncorrected_energy_eV": [0.0, 0.36, 0.56, 0.79, 1.47, 2.72, 2.48], "lengths_angstrom": {"Hf47–O147": [2.16, 2.59, 3.05, 3.1, 3.1, 3.12, 3.16], "Hf48–O118": [2.19, 2.4, 2.89, 2.92, 3.01, 3.05, 3.02], "Hf48–O147": [3.42, 2.82, 2.26, 2.22, 2.21, 2.19, 2.18], "Si159–N262": [3.98, 3.83, 3.57, 3.27, 3.02, 3.04, 3.24], "O196–H265": [3.99, 3.83, 3.53, 3.01, 2.02, 1.0, 1.03], "N262–H265": [1.02, 1.02, 1.02, 1.03, 1.02, 1.98, 3.22]}}}, "hydrogen's_vibrations_in_r²SCAN": {"moving_atoms_with_all_others_held": ["H265"], "harmonic_modes_per_cm": {"start": [1067, 1181, 3375], "top": [246, 1228, 3063], "end": [963, 1440, 2436]}, "note": "The top's unstable mode needs atoms that are held here, so it isn't among these, and the top's zero-point term keeps a mode too many.", "zero_point_energy_to_add_eV": {"barrier": {"H": -0.067, "D": -0.048}, "reverse_barrier": {"H": -0.019, "D": -0.013}, "reaction_energy": {"H": -0.049, "D": -0.034}}}, "rates": {"about": "Estimates as (kT/h) exp(−barrier/kT), with any zero-point term above, and with no entropy or tunnelling. They are for atoms that already lie as at that end, so the supply of a reactant isn't in them. A barrier under 0.15 eV has none, nor has a path with no top between its ends, or an end that is held or that lies over a dip. The isotope ratio is from the harmonic partition functions of the modes above. An error of 0.1 eV is a factor of 18 at 125 °C, and of 6 at 400 °C.", "forward at 125 °C": {"log10_per_second": {"HSE06": -20.7, "HISS": -21.3, "r²SCAN": -20.7, "r²SCAN+rVV10": -20.7, "RPBE": -21.5}, "spread_in_decades": 0.8, "rate_over_that_with_D_for_every_moving_H": 1.5}, "forward at 400 °C": {"log10_per_second": {"HSE06": -6.7, "HISS": -7.1, "r²SCAN": -6.7, "r²SCAN+rVV10": -6.7, "RPBE": -7.2}, "spread_in_decades": 0.5, "rate_over_that_with_D_for_every_moving_H": 1.2}, "reverse at 125 °C": {"log10_per_second": {"HSE06": 10.0, "HISS": 9.9, "r²SCAN": 10.1, "r²SCAN+rVV10": 10.1, "RPBE": 10.1}, "spread_in_decades": 0.2, "rate_over_that_with_D_for_every_moving_H": 1.0}, "reverse at 400 °C": {"log10_per_second": {"HSE06": 11.4, "HISS": 11.3, "r²SCAN": 11.5, "r²SCAN+rVV10": 11.5, "RPBE": 11.5}, "spread_in_decades": 0.2, "rate_over_that_with_D_for_every_moving_H": 0.9}}, "electrons_in_HSE06": {"gap of orthorhombic Hf₀.₅Zr₀.₅O₂, eV": 5.57, "start": {"iao_charges": {"N262": -0.72, "H263": 0.34, "H264": 0.33, "H265": 0.35, "Si159": 1.77, "O196": -0.83}}, "top": {"iao_charges": {"N262": -0.93, "H263": 0.31, "H264": 0.33, "H265": 0.39, "Si159": 1.79, "O196": -0.79}, "localised orbitals over the valence edge of orthorhombic Hf₀.₅Zr₀.₅O₂": [{"eV": 0.47, "spin": "both", "filling": 1.0, "largest_shares": {"N262": 0.5, "O199": 0.08}}]}, "end": {"iao_charges": {"N262": -0.95, "H263": 0.31, "H264": 0.32, "H265": 0.38, "Si159": 1.79, "O196": -0.77}, "localised orbitals over the valence edge of orthorhombic Hf₀.₅Zr₀.₅O₂": [{"eV": 1.3, "spin": "both", "filling": 1.0, "largest_shares": {"N262": 0.63}}]}}, "ends_in_HSE06": {"start": [{"atom": "N262", "bonds_angstrom": {"H264": 1.016, "H265": 1.017, "H263": 1.017, "Si187": 1.922}, "bond_angles_degrees": [107.2, 107.8, 108.3, 109.3, 111.3, 112.7]}, {"atom": "H263", "bonds_angstrom": {"N262": 1.017}}, {"atom": "H264", "bonds_angstrom": {"N262": 1.016}}, {"atom": "H265", "bonds_angstrom": {"N262": 1.017}}, {"atom": "Si159", "bonds_angstrom": {"O135": 1.592, "O138": 1.61, "O237": 1.623, "O196": 1.678}, "bond_angles_degrees": [94.6, 99.5, 105.1, 114.4, 118.4, 123.7]}, {"atom": "O196", "bonds_angstrom": {"Si159": 1.678, "Hf50": 2.103, "Zr43": 2.113}, "bond_angles_degrees": [95.1, 111.4, 146.7]}], "end": [{"atom": "N262", "bonds_angstrom": {"H263": 0.997, "H264": 1.004, "Si187": 1.676}, "bond_angles_degrees": [114.2, 120.2, 124.1]}, {"atom": "H263", "bonds_angstrom": {"N262": 0.997}}, {"atom": "H264", "bonds_angstrom": {"N262": 1.004}}, {"atom": "H265", "bonds_angstrom": {"O196": 1.022}}, {"atom": "Si159", "bonds_angstrom": {"O135": 1.581, "O138": 1.582, "O237": 1.615, "O196": 1.761}, "bond_angles_degrees": [93.0, 97.6, 109.4, 114.5, 118.5, 121.7]}, {"atom": "O196", "bonds_angstrom": {"H265": 1.022, "Si159": 1.761, "Zr43": 2.28, "Hf50": 2.301}, "bond_angles_degrees": [90.9, 91.4, 98.9, 107.5, 119.4, 151.0]}]}, "near_atoms_in_HSE06_angstrom": {"start": {"H265": [0.82, 1.79, 2.14], "O196": [-0.93, -0.05, -0.92], "N262": [1.52, 2.34, 1.64], "Si159": [-1.67, 0.24, 0.55], "O147": [2.42, 0.56, -1.5], "O145": [0.6, -2.45, -0.17], "Si187": [2.1, 1.51, 0.01], "H263": [1.1, 3.24, 1.42], "O205": [0.64, 1.93, -0.7], "O237": [-1.04, -0.98, 1.42], "Zr43": [0.57, 0.54, -2.3], "H264": [2.31, 2.51, 2.27], "Si154": [-0.78, -2.36, 0.62], "O138": [-1.41, 1.56, 1.44], "O128": [0.73, -1.58, -2.7], "O135": [-3.14, -0.02, 0.01], "Hf48": [1.97, -2.83, -1.65], "O239": [2.59, 0.15, 0.88], "O242": [-2.05, -2.59, -0.48], "Hf50": [-2.7, -0.62, -1.91], "O137": [-2.15, 2.39, -1.46], "O105": [-1.2, -0.06, -3.5], "O199": [3.35, 2.48, -0.25], "O229": [-1.2, 3.97, 0.43], "Si176": [-2.08, 3.05, 1.4], "O244": [-3.65, 2.84, 1.06], "O132": [1.21, 4.54, -0.65], "O222": [2.15, -0.75, 4.41], "Hf47": [4.23, 1.67, -1.89], "O193": [0.8, -5.21, 1.66], "O118": [2.26, -4.44, -3.11], "O218": [3.85, 3.21, 3.67], "Si164": [3.17, 2.99, 5.17]}, "top, those over 0.1 Å from the start": {"H265": [0.0, 0.0, 0.0], "O196": [-0.85, 0.05, -0.52], "N262": [0.93, 1.12, 1.33], "Si159": [-1.94, 0.25, 0.81], "O147": [1.97, -0.18, -1.07], "O145": [0.47, -2.26, 0.14], "Si187": [2.13, 1.04, 0.14], "H263": [0.32, 1.91, 1.39], "O205": [0.82, 2.0, -1.04], "O237": [-1.46, -1.05, 1.64], "Zr43": [0.51, 0.54, -2.39], "H264": [1.15, 0.73, 2.24], "Si154": [-0.98, -2.35, 0.81], "O138": [-1.75, 1.54, 1.71], "O128": [0.58, -1.65, -2.63], "O135": [-3.24, 0.06, -0.06], "Hf48": [1.9, -2.34, -1.26], "O239": [3.08, 0.0, 1.1], "O137": [-2.08, 2.3, -1.53], "O105": [-1.25, -0.07, -3.4], "O199": [3.25, 2.08, -0.35], "O229": [-1.15, 3.79, 0.44], "Si176": [-2.16, 3.1, 1.47], "O244": [-3.71, 2.98, 1.05], "O132": [1.23, 4.7, -0.7], "Hf47": [4.33, 1.68, -1.94], "O193": [0.85, -5.1, 1.61], "O118": [2.27, -4.62, -3.35]}, "end, those over 0.1 Å from the start": {"H265": [-0.22, -0.85, -0.42], "O196": [-0.87, -0.11, -0.68], "N262": [1.1, 1.4, 1.5], "Si159": [-1.86, 0.25, 0.74], "O147": [1.92, -0.18, -1.04], "O145": [0.37, -2.18, 0.07], "Si187": [2.07, 1.07, 0.18], "H263": [0.42, 2.13, 1.53], "O205": [0.77, 1.98, -0.98], "O237": [-1.43, -1.04, 1.62], "Zr43": [0.5, 0.56, -2.38], "H264": [1.32, 1.01, 2.4], "Si154": [-1.02, -2.4, 0.84], "O138": [-1.64, 1.56, 1.59], "O128": [0.58, -1.63, -2.65], "O135": [-3.21, 0.07, -0.06], "Hf48": [1.93, -2.33, -1.31], "O239": [3.04, 0.0, 1.1], "O242": [-2.15, -2.58, -0.37], "O137": [-2.07, 2.29, -1.53], "O199": [3.22, 2.06, -0.39], "O229": [-1.18, 3.87, 0.4], "O244": [-3.7, 2.94, 1.04], "O132": [1.23, 4.72, -0.72], "Hf47": [4.33, 1.67, -1.94], "O193": [0.85, -5.11, 1.61], "O118": [2.27, -4.62, -3.34]}}, "run_times": ["r²SCAN relaxation in our DFT code (261 atoms): 148 s on 16 vCPUs (AMD EPYC).", "r²SCAN single point with a search for lower states in our DFT code, 4 runs (261 to 265 atoms): 239 to 903 s each on 16 vCPUs (AMD EPYC, Intel Xeon).", "sketches of the reaction's routes from a model of springs: 5 s on 2 vCPUs (AMD EPYC).", "searches for saddles and their ends with a learned potential, and not DFT (265 atoms): 106 s on one shared H100.", "r²SCAN single point in our DFT code, 3 runs (265 atoms): 82 to 88 s each on 16 vCPUs (AMD EPYC, Intel Xeon).", "r²SCAN relaxation of a reaction's end in our DFT code, 6 runs (265 atoms): 160 to 402 s each on 16 vCPUs (AMD EPYC, Intel Xeon).", "search of the reaction's routes with the learned potential PET-MAD (265 atoms): 779 s on 16 vCPUs (Intel Xeon).", "r²SCAN elastic band in our DFT code (265 atoms): 2,116 s on 16 vCPUs (Intel Xeon).", "HSE06 relaxation in our DFT code (261 atoms): 552 s on 16 vCPUs (AMD EPYC).", "HSE06 single point with a search for lower states in our DFT code (261 atoms): 51 s on one H200.", "HSE06 relaxation of a reaction's end in our DFT code (265 atoms): 675 s on 16 vCPUs (AMD EPYC).", "HSE06 relaxation of a reaction's end in our DFT code (265 atoms): 21 s on one H100.", "HSE06 elastic band in our DFT code (265 atoms): 151 s on one H100.", "HSE06 single point with a search for lower states in our DFT code, 3 runs (265 atoms): 55 to 57 s each on one H100.", "HISS single point with a search for lower states in our DFT code, 4 runs (261 to 265 atoms): 72 to 76 s each on one H100.", "RPBE single point with a search for lower states in our DFT code, 4 runs (261 to 265 atoms): 141 to 361 s each on 16 vCPUs (AMD EPYC, Intel Xeon).", "r²SCAN+rVV10 single point with a search for lower states in our DFT code, 4 runs (261 to 265 atoms): 193 to 405 s each on 16 vCPUs (AMD EPYC, Intel Xeon).", "r²SCAN displacements of hydrogen in our DFT code, 3 runs (265 atoms): 352 to 980 s each on 16 vCPUs (AMD EPYC, Intel Xeon)."]}